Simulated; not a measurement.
{"formula": "SrAgP", "space_group": "P6_3/mmc", "property": "point defect", "of": {"defect": "La on Sr's site"}, "method": {"name": "HSE06 supercell at one k-point, with the atoms held where r²SCAN left them after a search in PBEsol, and corrected for its size", "program": "VASP 6.6.1, with our DFT code for the band gap and the permittivities, and pydefect 0.10.1 for the correction", "known_error": "Twenty donors' levels were 0.13 eV from measured ones on average, but the eight deeper than 0.1 eV were 0.3 off and the worst 1.2."}, "notes": ["Charges from +1 to −3 were calculated, in a supercell of 48 atoms whose images lie 11.3 Å apart. There, at one mean-value k-point, away from Γ, VASP relaxed 20 defect structures with PBEsol, and then, with r²SCAN, the best at each charge that the defect held. A relaxation stops, often at its first step in the second functional, once it is predicted to gain under 4 meV more in the first or 8 meV in the second, and that gain is counted. One that runs out of steps may have up to 50 meV left. The size correction (after Kumagai and Oba) uses a static permittivity of 20 to 24 by axis.", "VASP then ran HSE06 on four of the defect's structures and on the perfect cell, with the atoms held. Those are the states that were stable in r²SCAN or might become so, with any other spin that lay lowest in PBEsol but that neither of the two could hold, and the hybrid hasn't tested any other charge. The valence-band top is the perfect cell's highest level, moved by r²SCAN's step from its k-point to the true top, and the gap of 0.9 eV is HSE06's by our DFT code.", "Only the nearest neighbours are listed, so longer bonds may be left out."], "caution": "Some of these results are doubtful; see the notes after them.", "values": {"host_band_gap_eV": 0.89}, "structure": {"cell": {"a": 4.407, "c": 8.321}, "sites": [["Sr", "2a", 0, 0, 0], ["Ag", "2c", "1/3", "2/3", 0.25], ["P", "2d", "1/3", "2/3", 0.75]], "relaxed_in": "r²SCAN", "starting_structure": "a measured one from the Crystallography Open Database"}, "ground_state": {"method": "r²SCAN", "program": "our DFT code", "energy_above_hull_meV_per_atom": 0, "magnetic_order": "none"}, "notes_on_the_results": {"notes": ["The study in r²SCAN has these doubts. At a charge of 0 the electron settles on La, whose empty 4f levels r²SCAN puts too low, so that charge's energy and levels aren't settled. The hybrid ran only on its structures, so a level beside a charge of 0 isn't settled here either.", "A carrier is widely spread in the hybrid. In so small a cell its exchange with itself and the size correction then make its level too deep, so that isn't settled.", "As the Fermi level rises through the gap, the defect's charge seems to go from +1 to 0. (+1/0) isn't settled, and came out 0.78 eV above the valence-band top and 0.11 eV below the conduction-band bottom. No negative state was found to be stable in the gap (though −1 misses by under 0.01 eV).", "Counting from the valence-band top, the study from r²SCAN's energies, in the same gap, has (+1/0) at 0.80 eV. Not all of that study's levels are settled.", "At a charge of +1, it has 6 P at 3.19 Å, 6 Ag at 3.28 Å and 8 Sr at 4.15 to 4.44 Å, where Sr had 6 Ag at 3.29 Å, 6 P at 3.29 Å and 8 Sr at 4.16 to 4.41 Å. At a charge of 0, with one unpaired electron and 36% of the atoms' spin on one La, it has 6 P at 3.23 to 3.25 Å, 6 Ag at 3.27 to 3.30 Å and 8 Sr at 4.17 to 4.41 Å, where Sr had 6 Ag at 3.29 Å, 6 P at 3.29 Å and 8 Sr at 4.16 to 4.41 Å.", "At a charge of 0 a carrier has a wide orbital, which in so small a cell gains up to 0.12 eV too much by exchange with itself, so it may be bound that much less.", "Where La has a partly filled d or f shell, its levels are less sure, since its structures and spins come from semilocal functionals, and a hybrid too can misplace such a shell. At a charge of −1 the extra electrons spread widely from each of the search's usual starting structures that settled in PBEsol, whose conduction band lies too low. So four distorted starting structures were relaxed again at a k-point where that band lies 0.13 eV higher. None gave a settled structure with those electrons localised in the gap. A DX centre isn't ruled out.", "The remaining notes are on the crystal's structure and ground state.", "At its size, the gap in r²SCAN is typically 20 to 40% too narrow, by our tests, and can be under half the real one."]}, "run_times": {"this_property": ["Our DFT code, r²SCAN single point (6 atoms, 75 k-points): 5 s on 4 vCPUs (AMD EPYC).", "Our DFT code, HSE06 single point with band energies (6 atoms, 144 k-points, bands at 1 k-point): 20 s on 16 vCPUs (AMD EPYC).", "Our DFT code, r²SCAN single point with band energies (6 atoms, 196 k-points, bands at 4 k-points): 8 s on 4 vCPUs (AMD EPYC).", "Our DFT code, r²SCAN DFPT Γ-point phonons, permittivity and Born charges with their ground state (6 atoms, 405 k-points, further k-points of its own for the field's response): 49 s on 16 vCPUs (AMD EPYC).", "pydefect, finite-size charge corrections, 26 runs: 1 to 3 s each on 4 vCPUs (AMD EPYC), summing to 56 s.", "Its runs, timed or not, include those on the perfect crystal, and the semilocal search for the defect's structures."]}}